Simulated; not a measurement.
{"formula": "ScHfIn6", "space_group": "P4/mmm", "property": "optical response and colour of a metal", "method": {"name": "r²SCAN", "program": "dft", "known_error": "In our tests on 21 metals, its reflectance near 633 nm missed the measured one by 4 percentage points in the median, but by 19 to 28 in copper, TiN and AuAl₂, and in an earlier test by 38 in VN."}, "notes": ["The spectrum is that of independent particles, without local fields or spin–orbit coupling. The free electrons' damping isn't calculated, but taken as 0.1 eV. The transitions between bands are smeared by 0.1 eV, and their lifetimes, which would smooth peaks and dips, are left out.", "A reflectance is a flat surface's at normal incidence, and the colour is that of its mirror reflection in daylight. They and ε are means over polarisations. The film is free-standing and has that mean ε, and the sunlight is AM1.5G. The sphere is far smaller than the wavelength, and a value for a range is a mean over photon energy.", "The lowest plasmon is taken as the first energy at which ε₁ rises through zero with an ε₂ under 2, or under 5 if that zero is sharp. The strongest peak of energy loss can lie far higher. Over 8 eV ε₁ often grazes zero, so the plasmon can be many eV wide, and another zero could have counted. Its energy hasn't been tested against measurement."], "structure": {"cell": {"a": 4.48, "c": 8.925}, "sites": [["Sc", "1a", 0, 0, 0], ["Hf", "1b", 0, 0, 0.5], ["In", "1c", 0.5, 0.5, 0], ["In", "1d", 0.5, 0.5, 0.5], ["In", "4i", 0, 0.5, 0.2508]], "relaxed_in": "r²SCAN", "starting_structure": "a calculated one from the Alexandria database"}, "values": {"unscreened_plasma_energy_of_free_electrons_eV": 5.4, "least_unscreened_plasma_energy_over_polarisations_eV": 5.32, "polarisation_of_plasmon_and_onset": "none, as they are those of the mean ε", "lowest_plasmon_eV": 12.43, "interband_onset_eV": null, "reflectance_percent": {"450 nm": 59, "550 nm": 65, "633 nm": 65, "650 nm": 65}, "permittivity_at_633_nm": {"ε1": -8.6, "ε2": 29}, "interband_ε2": {"0.5 eV": 118, "0.75 eV": 42, "1 eV": 23, "1.25 eV": 24, "1.5 eV": 27, "2 eV": 28, "3 eV": 15, "5 eV": 7.9}, "plasmonic_quality_−ε1/ε2_at_633_nm": 0.29, "colour_CIELAB": {"L*": 84, "a*": -1, "b*": 5, "C*": 5}, "sunlight_absorbed_by_an_opaque_piece_percent": 32, "daylight_through_a_10_nm_film_percent": 18, "width_of_hyperbolic_range_eV": 0.0, "absorption_of_a_small_sphere_in_water_um2_per_um3": {"400 to 700 nm": 14, "700 to 1350 nm": 4.5}, "mean_interband_ε2_from_800_to_2500_nm": 38}, "ground_state": {"method": "r²SCAN", "program": "dft", "energy_above_hull_meV_per_atom": 44, "magnetic_order": "none"}, "notes_on_the_results": {"notes": ["The free electrons' plasma energy is 5.40 eV (5.3 across c and 5.5 along c). With the transitions between bands, the lowest plasmon lies at 12.43 eV, where the mean ε₁ rises through zero and ε₂, with the free electrons' part, is 0.16.", "Up to 8 eV, the mean ε₂ of the transitions between bands has local peaks of 31 at 1.7 eV and 17 at 3.9 eV. It is already over 1 at 0.3 eV, the lowest energy that is looked at, so no onset is given. A clear window, in which it stays under 1 just above the plasmon, is looked for only where the plasmon lies under 5 eV.", "The absorption of a small sphere of it in water has no strong, clear peak between 0.5 and 5 eV, but rises to 47 μm² per μm³ by 5 eV. The sphere's plasmon needs ε₁ near −3.5 and a small ε₂."]}, "run_times": {"this_property": ["r²SCAN single point with independent-particle optics (8 atoms, 384 k-points, 192-point k-mesh for the optics, 120 bands, k·p interpolation between the k-points): 72 s on 4 vCPUs (AMD EPYC)."]}}